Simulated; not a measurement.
{"formula": "TiPt5Ga", "space_group": "P4/mmm", "property": "phonon-limited electrical resistivity", "method": {"name": "Harmonic phonons and their coupling to the electrons by linear response in r²SCAN, without spin–orbit coupling, and then the Boltzmann equation, whose result our own script scales to the converged plasma energy", "program": "dft", "known_error": "In our tests it gave 0.35 to 1.6 times the measured resistivities of 37 compounds, and typically 0.85 times."}, "notes": ["The mesh of phonons stands for a supercell 12 Å wide. The electrons' smearing of 0.4 eV, with which the phonons were calculated, can hide a weak charge-density wave. For the sums over the Fermi surface, the phonons and their coupling were interpolated onto a much denser mesh.", "The resistivity that is given without an axis is the inverse of the conductivity's mean over directions, the mean free path is a mean too, and the plasma energy a root mean square.", "The mean free path isn't scaled to the converged plasma energy, and its convergence with the mesh for the Fermi surface wasn't checked. With an eighth of the points on the mesh for the Fermi surface, the resistivity comes out within 1%, and the wire's differs by under 1%. The full mesh's density of states is within 3% of the converged one. The phonons' own mesh wasn't refined. At q = (0.5, 0, 0), q = (0.5, 0, 0.5), q = (0.5, 0.5, 0) and q = (0.5, 0.5, 0.5) in the reciprocal axes of the cell that is given, where a distortion would double the primitive cell, the phonons are merely interpolated, so an instability there could be missed.", "Spin–orbit coupling is left out, which may matter with Pt.", "In our tests on 20 superconductors, λ in r²SCAN was typically 1.5 times the value inferred from experiment."], "structure": {"cell": {"a": 3.937, "c": 7.083}, "sites": [["Ti", "1a", 0, 0, 0], ["Pt", "1c", 0.5, 0.5, 0], ["Pt", "4i", 0, 0.5, 0.2721], ["Ga", "1d", 0.5, 0.5, 0.5]], "relaxed_in": "r²SCAN", "starting_structure": "a calculated one from the Alexandria database"}, "values": {"resistivity_300K_microohm_cm": 13, "resistivity_by_axis_300K_microohm_cm": {"a": 11, "c": 22}, "resistivity_rise_300K_percent_per_K": 0.35, "resistivity_77K_microohm_cm": 2.4, "resistivity_of_8nm_wire_along_best_of_three_axes_300K_microohm_cm": 28, "current_weighted_mean_free_path_300K_nm": 20, "drude_lifetime_300K_fs": 22, "electronic_thermal_conductivity_by_wiedemann_franz_300K_W_per_m_K": 56, "plasma_energy_eV": 4.1, "plasma_energy_by_axis_eV": {"a": 4.5, "c": 3.1}, "root_mean_square_fermi_speed_1e6_m_per_s": 0.53, "states_of_both_spins_at_fermi_level_per_eV_per_atom": 0.36, "electron_phonon_coupling_lambda": 0.2, "transport_electron_phonon_coupling": 0.2, "phonon_energy_below_which_half_of_the_transport_coupling_lies_meV": 12, "phonon_energy_below_which_half_of_the_resistivity_at_77K_lies_meV": 11}, "ground_state": {"method": "r²SCAN", "program": "dft", "energy_above_hull_meV_per_atom": 0, "magnetic_order": "none"}, "notes_on_the_results": {"notes": ["In μΩ cm, the resistivity is 1207 times the transport coupling, λ_tr, over the square of the plasma energy in eV, times 0.97 for how fully 300 K excites the phonons, and times 0.94 for the rest: the current favours the states that scatter least, and the bands change within kT of the Fermi level. The rise with temperature and the value at 77 K are by Ziman's formula, which at 77 K lay 10 to 80% above the full Boltzmann equation in our tests.", "The wire is a square one along a, the best of three directions at right angles, whose walls scatter every electron diffusely. Wires in other directions may differ: in our two tests on cubic metals, they gave up to 7% more in NiAl, and about twice as much in ReO₃."]}, "run_times": {"this_property": ["r²SCAN single point, 2 runs (7 atoms): 3 s (96 k-points) and 11 s (810 k-points) on 4 vCPUs (Intel Xeon).", "r²SCAN relaxation (7 atoms, 384 k-points, 3 steps): 9 s on 4 vCPUs (Intel Xeon).", "r²SCAN DFPT electron–phonon coupling with its ground state, Boltzmann resistivity and Eliashberg equations (7 atoms, 486 k-points, 18-point q-mesh, 9,216-point fine k- and q-mesh): 6.2 min on 60 vCPUs (Intel Xeon).", "Together these used 6.2 vCPU-hours."]}}